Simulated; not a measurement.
{"formula": "V3Mo2Ru", "space_group": "Cmmm", "property": "Mössbauer parameters", "of": {"nucleus": "99Ru"}, "method": {"name": "r²SCAN", "program": "dft", "known_error": "In our tests its isomer shifts missed 11 measured ones by 0.06 mm/s on average, of a range of 1.9."}, "notes": ["The parameters are for atoms at rest. Velocities are for the γ ray of 89.4 keV. The coupling is eQVzz, for the excited level's tabulated quadrupole moment Q of +231 mb (Stone, IAEA, INDC(NDS)-0833, 2021).", "The isomer shift is against Ru metal, from the density at the nucleus by a straight line that is fitted to the measured shifts of 11 sites. Four of those are complex ions, which we calculated in salts of our own choice. We haven't compared this nucleus's calculated couplings with measured ones."], "caution": "Some of these results are doubtful; see the notes after them.", "structure": {"cell": {"a": 4.288, "b": 12.878, "c": 6.068}, "sites": [["V", "4k", 0, 0, 0.2515], ["V", "8n", 0, 0.3327, 0.2505], ["Mo", "2b", 0.5, 0, 0], ["Mo", "2c", 0.5, 0, 0.5], ["Mo", "4i", 0, 0.1673, 0], ["Ru", "4j", 0, 0.1677, 0.5]], "relaxed_in": "r²SCAN", "starting_structure": "a calculated one from the Alexandria database"}, "values": {"sites": {"Ru": {"isomer_shift_mm_per_s": 0.11, "quadrupole_coupling_mm_per_s": -0.18, "Vzz_1e21_V_per_m2": -2.38, "asymmetry": 0.06, "Vzz_axis": "along c"}}}, "ground_state": {"method": "r²SCAN", "program": "dft", "energy_above_hull_meV_per_atom": 3, "magnetic_order": "none"}, "notes_on_the_results": {"notes": ["At Ru, a coarser mesh of k-points changes the quadrupole coupling by 0.01 mm/s.", "By Löwdin's projections, Ru's d orbitals hold 7.32 electrons, and dxy + dx²−y² − (dxz + dyz)/2 − dz² is 0.00, with z along the axis of Vzz. These counts move charge from anions to cations, so they compare only between sites with like neighbours, and to about 0.03 electron. A positive imbalance makes Vzz more positive, but uneven p orbitals, which aren't counted, often outweigh it."]}, "run_times": {"this_property": ["r²SCAN single point with electric field gradients (12 atoms, 1,050 k-points): 15 s on 16 vCPUs (AMD EPYC).", "r²SCAN single point with electric field gradients (12 atoms, 540 k-points): 33 s on 4 vCPUs (AMD EPYC).", "r²SCAN single point (12 atoms, 540 k-points): 37 s on 4 vCPUs (AMD EPYC).", "Together these used 8.7 vCPU-minutes."]}}